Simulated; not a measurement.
{"formula": "Si3N4", "space_group": "Fd-3m", "property": "relaxed structure and ground state", "method": {"name": "LAK", "program": "VASP 6.6.1", "in_general": "The crystal is relaxed with density functional theory in VASP, a plane-wave PAW code, using LAK, a meta-GGA functional, with spin. DFT starts from a learned potential's guess (PET-MAD or PET-OMat) where that lies near the starting structure, and from the starting structure too where the guess goes far. A few collinear magnetic orders are tried wherever a moment survives, and the relaxation keeps the starting symmetry unless such an order lowers it. All this is at 0 K, for perfectly ordered crystals, without zero-point energy, spin–orbit coupling, a Hubbard U or long-range dispersion forces. VASP gives the energies, forces and stresses, and our own optimiser moves the atoms and the cell, with the stress corrected for the finite cutoff."}, "structure": {"origin_choice": 2, "cell": {"a": 7.737}, "sites": [["Si", "8a", 0.125, 0.125, 0.125], ["Si", "16d", 0.5, 0.5, 0.5], ["N", "32e", 0.2574, 0.2574, 0.2574]], "relaxed_in": "LAK", "starting_structure": "a calculated one from the Open Quantum Materials Database", "before_relaxation": {"space_group": "Fd-3m", "origin_choice": 2, "cell": {"a": 7.747}, "sites": [["Si", "8a", 0.125, 0.125, 0.125], ["Si", "16d", 0.5, 0.5, 0.5], ["N", "32e", 0.2574, 0.2574, 0.2574]]}}, "values": {"volume_Å3_per_atom": 8.27, "density_g_per_cm3": 4.02, "formation_energy_eV_per_atom": -0.979, "band_gap_eV": 4.42, "least_direct_gap_eV": 4.45, "magnetic_order": "none"}, "notes_on_the_results": {"notes": ["Relaxed Si₃N₄: space group Fd-3m, 14 atoms in the primitive cell, 8.27 Å³ per atom, 4.02 g/cm³", "Neighbours: Si1 has 4 N at 1.77 Å [SiN₄ tetrahedron]. Si2 has 6 N at 1.88 Å [SiN₆ octahedron, angles 86 to 94°]. N has 4 Si (1 at 1.77 and 3 at 1.88 Å). The shortest Si–Si distance is 2.74 Å.", "Formation energy: −0.979 eV per atom, from Si (space group Fd-3m) and N₂ molecules.", "Magnetism: no moments survive from a start with parallel spins.", "Band gap (LAK): 4.42 eV, indirect, from a point near k = (0.33, 0.33, 0) to Γ. The least direct gap is 4.45 eV, at Γ. Here k is in the reciprocal axes of the conventional cell."]}, "run_times": {"this_calculation": ["VASP, LAK single point, 2 runs (14 atoms): 65 s (4×4×4 k-mesh, spin-polarised, light settings) and 77 s (6×6×6 k-mesh) on 4 vCPUs (AMD EPYC).", "The learned potential PET-OMat, finite-difference Hessian to precondition DFT's relaxation (14 atoms): 11 s on 4 vCPUs (AMD EPYC).", "VASP, LAK relaxation (14 atoms, 4×4×4 k-mesh, 3 steps): 1.9 min on 4 vCPUs (AMD EPYC).", "VASP, LAK single point with band energies (14 atoms, 5×5×5 k-mesh, bands at 44 k-points): 2.4 min on 4 vCPUs (AMD EPYC).", "Together these used 27 vCPU-minutes."]}}